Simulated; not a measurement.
{"material": "amorphous Pb₄₀Te₆₀ oxide", "nominal_atomic_percent": {"O": 61.54, "Pb": 15.38, "Te": 23.08}, "how_its_cells_were_made": "The learned potential PET-MAD-S 1.6 cooled 6 melts of about 100 atoms (starting temperature 3300 to 3700 K) at 73 to 81 K/ps, with its pressure corrected to DFT's, to 45% of their starting temperature, and then to 300 K in a few ps. VASP, in r²SCAN+rVV10 without spin, then relaxed each glass's atoms and volume at 0 K. Springs kept the hot anions from pairing. So fast a quench leaves more disorder than a real glass has, and the composition may really crystallise or unmix.", "cell": "Number 4 of 6. One cell's values scatter about the glass's.", "atoms_in_the_cell": {"O": 61, "Pb": 15, "Te": 23}, "structure": {"method": "A learned potential's quench, last relaxed in r²SCAN+rVV10 by our DFT code.", "cubic_cell_side_angstrom": 12.142, "positions_angstrom": {"O": [[0.42, 5.96, 4.37], [10.0, 9.47, 10.01], [10.88, 11.98, 8.93], [10.92, 7.59, 2.6], [1.89, 10.29, 1.64], [6.17, 10.03, 3.59], [6.17, 5.75, 9.63], [11.88, 8.53, 8.13], [6.41, 8.48, 5.95], [11.54, 5.6, 6.83], [1.58, 7.51, 0.03], [5.25, 1.6, 6.59], [2.22, 2.7, 3.9], [8.78, 2.22, 2.62], [6.49, 3.39, 12.09], [0.25, 9.5, 3.75], [7.95, 1.39, 7.18], [9.56, 1.07, 5.02], [7.84, 1.09, 11.95], [9.91, 2.17, 10.2], [2.35, 5.13, 6.38], [1.39, 3.55, 1.42], [1.96, 9.32, 10.25], [5.59, 0.94, 1.32], [4.06, 3.93, 9.69], [10.71, 7.86, 5.4], [8.99, 9.26, 1.93], [2.47, 0.96, 1.81], [0.13, 0.69, 11.07], [8.16, 4.97, 8.11], [3.08, 0.16, 4.94], [10.09, 6.71, 9.25], [4.91, 10.86, 10.67], [4.46, 4.18, 4.88], [8.98, 5.34, 4.55], [4.66, 9.57, 0.81], [6.8, 7.84, 0.72], [11.45, 11.37, 6.13], [10.67, 1.84, 7.39], [3.07, 8.93, 3.72], [10.47, 11.97, 2.71], [1.17, 1.16, 6.45], [3.64, 10.6, 7.84], [7.18, 3.26, 5.45], [1.66, 10.33, 6.05], [4.99, 5.84, 7.05], [7.35, 10.34, 11.88], [3.66, 2.56, 11.96], [3.32, 1.14, 9.53], [7.75, 7.76, 9.08], [3.23, 8.12, 6.76], [3.08, 5.83, 1.79], [6.19, 11.23, 6.22], [9.93, 11.55, 0.01], [11.01, 1.81, 1.14], [4.85, 1.78, 3.95], [8.75, 6.19, 1.57], [8.41, 8.05, 4.14], [3.78, 7.22, 10.32], [6.35, 6.17, 4.31], [2.12, 5.08, 11.34]], "Pb": [[8.02, 11.54, 1.65], [0.66, 3.9, 5.52], [4.77, 5.3, 11.53], [9.01, 3.01, 0.16], [5.2, 8.06, 2.66], [5.26, 7.74, 8.43], [4.15, 11.73, 2.75], [2.77, 11.0, 11.68], [9.35, 3.84, 6.52], [8.77, 11.43, 10.21], [0.86, 10.5, 8.48], [10.48, 5.42, 2.86], [6.34, 3.95, 3.44], [5.11, 12.09, 8.61], [5.85, 3.97, 8.1]], "Te": [[7.83, 6.69, 5.32], [10.38, 8.94, 3.76], [11.46, 1.58, 9.41], [5.8, 9.35, 11.46], [0.24, 7.02, 5.96], [1.58, 8.73, 2.59], [8.17, 6.03, 9.69], [2.74, 2.74, 10.32], [3.86, 5.87, 5.53], [9.99, 8.44, 8.47], [1.48, 5.56, 0.91], [3.56, 9.83, 6.11], [6.87, 1.34, 5.62], [7.17, 10.01, 5.18], [8.71, 7.84, 0.7], [1.92, 7.42, 10.31], [11.57, 0.06, 0.64], [1.0, 11.99, 5.18], [9.9, 0.22, 6.77], [2.99, 2.73, 2.03], [3.56, 2.07, 5.32], [10.42, 1.63, 3.24], [5.97, 1.62, 11.78]]}}, "density": {"method": "The volume that VASP's r²SCAN+rVV10 gave after the learned potential's quench.", "known_error": "It was 4% from the measured density (root mean square) in 45 oxide glasses and dense films.", "g_per_cm3": 6.51}, "thermal_conductivity": {"method": "Calculated by the harmonic theory of Allen and Feldman, in r²SCAN+rVV10 without spin, by our plane-wave PAW DFT code. That relaxed the cell's atoms again at its volume, to 0.003 eV/Å, and found its force constants by perturbation theory, at 500 eV and Γ. They were interpolated to 4×4×4 wavevectors, with the long-ranged forces of the Born charges. A mode's diffusivity sums its couplings to the others by the heat flux, and we gave that sum's delta function a Gaussian's standard deviation of 0.75 meV, which is four spacings of the lower half of the modes. The modes have Bose–Einstein statistics, and the structure is frozen at every temperature. Anharmonicity, the long free paths of sound waves, any electrons' heat and a film's interfaces are left out.", "known_error": "It usually reads low, and it failed its check on films. For about 55 bulk oxide glasses at room temperature, it gave a median 0.8 of the measured value, and 0.65 to 1.1 for eight in ten. About a quarter of those were measured as diffusivities, which we multiplied by our own heat capacities. For 19 oxide and nitride films the median was 0.8 too, but that range was 0.5 to 1.6, and it predicted the changes between one laboratory's films no better than assuming none. In–Zn and In–Ga–Zn oxides read 0.45 to 0.75, and no oxide of Hf or Zr could be checked. Other temperatures are nearly unchecked, and the cold values can be much lower still, as Si₃N₄'s was at 100 K.", "cautions": ["Some of these results are doubtful; see the notes after them."], "at_300_k_w_per_m_k": 0.38, "along_x_y_and_z_at_300_k_w_per_m_k": [0.38, 0.36, 0.401], "by_temperature_w_per_m_k": {"100 K": 0.236, "150 K": 0.293, "200 K": 0.332, "250 K": 0.36, "300 K": 0.38, "400 K": 0.406, "500 K": 0.42, "600 K": 0.429}, "notes_on_the_results": {"cautions": ["In this cell, some interpolated modes away from Γ are imaginary, and are left out."]}}, "dielectric_response": {"method": "Perturbation theory in r²SCAN+rVV10 by our DFT code, on a shifted 2×2×2 mesh, with the ions' part from the harmonic modes at Γ. One soft mode can dominate that part in a cell.", "known_error": "These weren't themselves checked against measurements. In 356 oxide cells both constants were a median 2% above those of a method in VASP, whose static constant erred by about 25% against measured oxides. That one was 1.6 to 1.8 times too high for five of nine films with much La or Zr, and only 0.4 to 0.6 of the four highest measured constants, those of Nb₂O₅, SrTa₂O₆, LaLuO₃ and a bismuth borate.", "electronic_dielectric_constant": 4.46, "static_dielectric_constant": 50.4, "mean_born_charges_e": {"O": -2.21, "Pb": 3.17, "Te": 3.8}}, "run_times": ["r²SCAN+rVV10 relaxation, perturbation theory with a field and Allen–Feldman sums in our DFT code (99 atoms): 1,043 s on 16 vCPUs (AMD EPYC)."]}